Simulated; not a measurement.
{"formula": "NaGaO2", "space_group": "Pna2_1", "property": "point defect", "of": {"defect": "Ga on Na's site"}, "method": {"name": "HSE06 supercell at one k-point, with the atoms held where r²SCAN left them after a search in PBEsol, and corrected for its size", "program": "VASP 6.6.1, with our DFT code for the band gap and the permittivities, and pydefect 0.10.1 for the correction"}, "notes": ["Charges from +2 to 0 were calculated, in a supercell of 64 atoms whose images lie 10.5 Å apart. There, at one mean-value k-point, away from Γ, VASP relaxed eleven defect structures with PBEsol, and then, with r²SCAN, the best at each charge that the defect held. A relaxation stops, often at its first step in the second functional, once it is predicted to gain under 4 meV more in the first or 8 meV in the second, and that gain is counted. One that runs out of steps may have up to 50 meV left. The size correction (after Kumagai and Oba) uses a static permittivity of 5.3 to 6.8 by axis.", "Only the nearest neighbours are listed, so longer bonds may be left out.", "The remaining notes are on the crystal's structure and ground state.", "The gap in r²SCAN is typically 20 to 30% too narrow, by our tests."], "caution": "Some of these results are doubtful; see the notes after them.", "values": {"host_band_gap_eV": 4.66, "stable_charges": [2, 0], "further_charges_may_be_stable": true, "transition_levels": [{"charges": "+2/0", "above_valence_band_eV": 3.44, "below_conduction_band_eV": 1.22}]}, "structure": {"cell": {"a": 5.516, "b": 7.189, "c": 5.284}, "sites": [["Na", "4a", 0.0673, 0.1225, 0], ["Ga", "4a", 0.0639, 0.6262, 0.0159], ["O", "4a", 0.0398, 0.5888, 0.3617], ["O", "4a", 0.1124, 0.1632, 0.4353]], "relaxed_in": "r²SCAN", "starting_structure": "a measured one from the Crystallography Open Database"}, "ground_state": {"method": "r²SCAN", "program": "our DFT code", "energy_above_hull_meV_per_atom": 0, "magnetic_order": "none"}, "notes_on_the_results": {"notes": ["VASP then ran HSE06 on three of the defect's structures and on the perfect cell, with the atoms held. Those are the states that were stable in r²SCAN or might become so, and the hybrid hasn't tested any other charge. The valence-band top is the perfect cell's highest level, moved by r²SCAN's step from its k-point to the true top, and the gap of 4.7 eV is HSE06's by our DFT code.", "As the Fermi level rises through the gap, the defect's charge goes from +2 to 0. (+2/0) lies 3.44 eV above the valence-band top and 1.22 eV below the conduction-band bottom. It takes more than one electron at once, but there the charge +1 lies 0.09 eV higher, so near that a negative U isn't shown. No negative state was found to be stable in the gap.", "Counting from the valence-band top, the study from r²SCAN's energies, in the same gap, has (+2/+1) at 3.35 eV; (+1/0) at 3.38 eV.", "At a charge of +2, it has 4 O at 1.90 to 1.94 Å, where Na had 4 O at 2.28 to 2.33 Å. At a charge of 0, it has 4 O at 2.22 to 2.47 Å, where Na had 4 O at 2.28 to 2.33 Å.", "No run was made at a negative charge, since the search stops where PBEsol shows no level of the defect's own for more electrons, so such a state isn't ruled out.", "HSE06 often makes so wide a gap too narrow, by a few tenths of an eV or, in the widest, by over 2 eV, so levels may lie further from one edge or both than is given, and one just inside the true gap may be missed."], "on_the_method": {"known_error": "This sort of defect wasn't checked systematically, but donors' levels deeper than 0.1 eV were 0.3 eV from measured ones on average, and anion vacancies' 0.5 eV."}}, "run_times": {"this_property": ["Our DFT code, r²SCAN single point (16 atoms, 48 k-points): 7 s on 4 vCPUs (AMD EPYC).", "Our DFT code, HSE06 single point with band energies (16 atoms, 36 k-points, bands at 1 k-point): 28 s on 16 vCPUs (Intel Xeon).", "Our DFT code, r²SCAN single point with band energies (16 atoms, 96 k-points, bands at 4 k-points): 17 s on 4 vCPUs (Intel Xeon 6975P-C).", "Our DFT code, r²SCAN DFPT Γ-point phonons, permittivity and Born charges with their ground state (16 atoms, 48 k-points, further k-points of its own for the field's response): 1.7 min on 4 vCPUs (Intel Xeon 6975P-C).", "pydefect, finite-size charge corrections, 10 runs: 2 to 3 s each on 4 vCPUs, summing to 23 s.", "Its runs, timed or not, include those on the perfect crystal, and the semilocal search for the defect's structures."]}}